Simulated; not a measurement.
{"formula": "AgCuHgGeSe4", "space_group": "I-4", "property": "effective masses", "method": {"name": "HSE06 with spin–orbit coupling and without phonons, as the bare bands' conductivity masses, averaged over each edge's carriers at 300 K", "program": "dft"}, "notes": ["The remaining notes are on the crystal's structure and ground state.", "r²SCAN+rVV10 puts Cu's and Ag's filled d levels too high, so such a compound's gap is typically 0.6 to 1.1 eV too narrow, and can close."], "caution": "Some of these results are doubtful; see the notes after them.", "structure": {"cell": {"a": 5.891, "c": 11.251}, "sites": [["Ag", "2a", 0, 0, 0], ["Cu", "2b", 0, 0, 0.5], ["Hg", "2c", 0, 0.5, 0.25], ["Ge", "2d", 0, 0.5, 0.75], ["Se", "8g", 0.2118, 0.2559, 0.6209]], "relaxed_in": "r²SCAN+rVV10", "starting_structure": "a calculated one from the Open Quantum Materials Database"}, "values": {"electron_mass_mₑ": 0.065, "electron_mass_in_the_lightest_direction_mₑ": 0.062, "electron_mass_in_the_heaviest_direction_mₑ": 0.067, "electron_density_of_states_mass_mₑ": 0.056, "effective_density_of_conduction_states_at_300_K_per_cm3": 3.4e+17, "hole_mass_mₑ": 0.67, "hole_mass_in_the_lightest_direction_mₑ": 0.62, "hole_mass_in_the_heaviest_direction_mₑ": 0.7, "hole_density_of_states_mass_mₑ": 0.84, "effective_density_of_valence_states_at_300_K_per_cm3": 1.9e+19}, "ground_state": {"method": "r²SCAN+rVV10", "program": "dft", "energy_above_hull_meV_per_atom": 12, "magnetic_order": "none"}, "notes_on_the_results": {"notes": ["Electrons at 300 K, from the DFT code's levels in HSE06, with spin–orbit coupling. The sums are on a k-mesh of 174,960 points, which is filled where there are carriers. HSE06's levels were found at 67 distinct points, and give a gap of 0.35 eV. The electrons lie in one valley at Γ.", "Over all their valleys, the conductivity mass is 0.067 mₑ in the ab plane and 0.062 along c, with a harmonic mean of 0.065. The density-of-states mass is 0.056 mₑ, and so the complexity factor is 0.8, which is that mass over the conductivity mass's harmonic mean in all three directions, both unrounded, to the power 3/2. Among the calculated states within 0.1 eV of the edge, the next band lies at least 2.26 eV higher at the same wavevector.", "The least direct gap is only 0.35 eV. Light masses often go nearly as that gap, and then share HSE06's error in it. Their mean at 300 K can be well above the mass at the edge itself.", "Holes at 300 K, from the DFT code's levels in HSE06, with spin–orbit coupling. The sums are on a k-mesh of 46,240 points, which is filled where there are carriers. HSE06's levels were found at 619 distinct points, and give a gap of 0.35 eV. The holes lie in one valley at Γ.", "Over all their valleys, the conductivity mass is 0.70 mₑ in the ab plane and 0.62 along c, with a harmonic mean of 0.67. The density-of-states mass is 0.84 mₑ, and so the complexity factor is 1.4, which is that mass over the conductivity mass's harmonic mean in all three directions, both unrounded, to the power 3/2. Somewhere among the calculated states within 0.1 eV of the edge, the band meets the next."], "on_the_method": {"known_error": "We have no test on so narrow a gap, and in our tests on 15 crystals without moments and with gaps over 1 eV, HSE06's electron masses were typically 10% from the measured ones, while holes' are less sure."}}, "run_times": {"this_property": ["HSE06 single point with band energies, 2 runs (8 atoms, 75 k-points): 56 s (bands at 3 k-points) and 85 s (bands at 1 k-point) on 16 vCPUs (AMD EPYC).", "HSE06 single point (8 atoms, 75 k-points): 66 s on 16 vCPUs (Intel Xeon).", "r²SCAN single point with band energies, 2 runs (8 atoms, 32 k-points, bands at 47 k-points): 13 to 26 s each on 4 vCPUs.", "HSE06+SOC single point with band energies, 80 runs (8 atoms, 32 k-points): from 2.9 min (bands at 4 k-points) to 17 min (bands at 9 k-points) on 16 vCPUs, summing to 10 h.", "Together these used 167 vCPU-hours."]}}